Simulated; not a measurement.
{"title": "A matched pair for the selective deposition of Ru: Ru(EtCp)₂, with BuSH as the inhibitor, on Ru(0001) and on TiO₂", "precursor": "Ru(EtCp)₂ [bis(ethylcyclopentadienyl)ruthenium]", "inhibitor": "BuSH [butanethiol]", "co-reactant": "H₂ [hydrogen]", "series": ["Selective deposition: each precursor, after BuSH [butanethiol], on two surfaces. The first is bare Ru(0001), and the second is amorphous TiO₂ with 4.1 OH per nm²", "Selective deposition: Ru(EtCp)₂ [bis(ethylcyclopentadienyl)ruthenium], after each inhibitor, on two surfaces. The first is bare Ru(0001), and the second is amorphous TiO₂ with 4.1 OH per nm²", "Selective deposition: Ru(EtCp)₂ [bis(ethylcyclopentadienyl)ruthenium], after BuSH [butanethiol], on two surfaces. The first is bare Ru(0001), and the second is each member in turn"], "method": "Plane-wave PAW DFT, on periodic slabs. Learned potentials quenched any glass and proposed the poses and paths, and r²SCAN+rVV10 refined the lowest, so it gives the structures, bond lengths and charges. The other functionals' energies are single points on those structures, with hybrids only where the slab has a gap. A lower pose or path may exist, and only a few sorts of first reaction were searched. On a layer those were up to three sorts at what is left of the surface, and one attack on the inhibitor.", "known_errors": "Such calculations failed our test of whether they predict a measured selectivity. A kinetic rule, which we fixed beforehand, turned their energies into a call of growth on one surface, on the other, or with no selectivity. It was right for 22 of 50 published cases (44%), where always saying “no selectivity” is right for 25. Of the 25 selective cases it got 6 and had 3 backwards, and it called 9 of the other 25 selective. Where all the functionals agreed it was right for 19 of 38. On 24 further cases it got 11, as does that same guess. This tests the slabs, the energies and that rule together, and says nothing of any one energy's accuracy. The simpler comparisons of rates that are given here weren't tested themselves, and neither they nor the methods' agreement should be read as a forecast of whether or where a film grows. Each surface is one small, ideal patch, which is taken to stay as it is. A rate is that of the most reactive site that was found, however scarce, so a face with few such sites can seem as reactive as one with many. Steps, grain boundaries, dirt, later reactions, the precursor's decomposition in the gas and the growth of nuclei are left out, so a ratio of first steps' rates isn't a film's selectivity. This method's transition states missed our check against measurements: r²SCAN+rVV10 put 18 of 19, mostly of small molecules on silicon and metals, lower against the gas than experiments do, and was off by 0.38 eV on average (76% of their mean size, or 3.7 decades in a rate at 250 °C), and rev-vdW-DF2 by 0.30 eV (59%). A second check judged r²SCAN+rVV10's mean errors by pass marks that we fixed beforehand. Its measurements are mostly of small molecules, and its desorptions mostly of weakly bound ones, near 200 K. The 55 free-energy barriers to desorption from metals were 22% off, mostly too high, which passes, but is no better than guessing one value for all (rev-vdW-DF2 was 30% off, mostly too low, and misses). Without Au and Ag r²SCAN+rVV10's error is 32%, which would miss. The 31 on bare oxides and graphite were 18% off, which passes (rev-vdW-DF2 was 29% off, and misses). The 20 prefactors of desorption were 1.5 decades off, mostly too high, which only just passes, but is no better than guessing one value for all. The 16 free-energy barriers to a first reaction on metals were 26% off, mostly too low, which misses (rev-vdW-DF2 was 26% off, mostly too low, and misses). The 14 free-energy barriers to a layer's decomposition on metals were 51% off, mostly too high, which misses, and is no better than guessing one value for all (rev-vdW-DF2 was 50% off, and misses). The worst was four times too high, in a perfect layer that left its fragments no free site, and 3 more layers gave no value. The 10 chances that a precursor reacts at a collision were 4.2 decades off, too high in 8, which misses, and is no better than guessing one value for all (rev-vdW-DF2 was 4.0 decades off, too high in 8, and misses). About half of those references are our estimates from the dose that saturates a face, whereas the calculation is for its best site. The 12 chances that H₂ or CH₄ reacts at a collision with a metal were 1.6 decades off, too high in 12, which passes (rev-vdW-DF2 was 1.0 decades off, too high in 10, and passes). The 43 full layers' densities were 27% off, which misses. On metals the outcome was right for 42 of 43 molecules that react on heating, and 18 of 27 that leave whole, which misses. Another 5 of its slowest cases hadn't ended. No rate was checked for a precursor of Mo, Ru or Hf, on a native oxide, or for any precursor on a layer.", "definitions": "Energies are electronic ones, in eV, with no zero-point term. A binding energy, a top and a reaction energy count from the surface and the molecule apart, and are negative where they lie lower. A reaction's top is its highest saddle, or what stands in for one, and its products may lie higher still. Its barrier is that top above the whole molecule's bound state, as it's given. No barrier was searched between that state and the gas or a path's start, so the desorption barrier is taken as the binding's size. A reaction's values are those of the site where its path was followed, and its product may lie lower at another. A table of the fastest reaction's rates takes each method's own fastest at each temperature. But on a layer each reaction's way in from the gas was followed too, and gives the top where it's the harder step. A layer's loss counts from the intact layer, with any co-reactant apart. It's that of one of the better-held molecules, so a weaker one may go sooner, and the last ones later. A method that has no value for it is given r²SCAN+rVV10's in the fates. Those and the uptakes are a freshly dosed layer's, before any co-reactant. A star marks what is bound to the surface, and ·H a molecule or ligand that has taken up a hydrogen.", "rates": {"about": "Rates are by transition-state theory, from each named method's energies on r²SCAN+rVV10's structures, with a value for each temperature. The spread is the range of the methods' logarithms. rev-vdW-DF2 and optB88-vdW are close kin, so their agreement shows little. Gases are ideal, with their translation, rigid rotation, symmetry number and spin. Calculated vibrations are r²SCAN+rVV10's harmonic ones, of the whole molecule and of the surface's light atoms that it engages. A small imaginary one counts as real, and any under 50 cm⁻¹ is raised to that. Estimated vibrations come from a rule of ours, which turns a gas's rigid motions into soft vibrations and is fitted to calculated ones, so their prefactors are only typical ones. On 919 calculated states, most of them outside that fit, it misses the free energy's thermal part by 12% on average (about 13-fold in a rate at 280 °C), and by far more with bulky ligands, so it's shifted to match a like calculated state where there is one. For a bulky precursor that is bonded or reacting on an insulator's layer, that shift instead comes from fits of ours to how tightly its structure is held, made on about 4,000 calculated states. With each face left out in turn, they miss those states' thermal part by 5% on average (about threefold in a rate at 250 °C). They're less sure in the most crowded states, and at a top that is no saddle. On a conductor's layer the same fits are used, and are less sure, since they were made on insulators. They're corrected there by half of their mean miss on the clean face, for that precursor or else for others. Every site is taken to cover 0.2 nm², to match the calculated one, to ignore its neighbours and to trap each molecule that strikes it while it's empty. Desorption follows from that by detailed balance. “At once” marks a constant over kT/h, about 10¹³ s⁻¹, where this theory fails and no spread is given. A reaction's rate is how fast an unreacted site is converted for good, if that were its only reaction. A product can fall back until its by-product leaves, or until a further step uses it up, which is assumed to take a second. Only the time that a site spends unreacted is counted, so a rate can exceed that step's. A layer's group that leaves as a molecule counts as lost only once it's in the gas. An H atom that splits off an arriving molecule on a metal is assumed not to return. The rate includes the wait for a molecule, so it can't exceed the collisions, and methods that all reach that limit may still differ on the barrier. Tunnelling, other conformers and a weakly bound molecule's free gliding are left out, so the spread isn't the whole error. These are single steps on an ideal face, and not rates of growth.", "celsius": [150, 250, 350], "pressures_Pa": {"precursor": 10, "inhibitor": 100, "co-reactant": 100}}, "surfaces": {"Ru(0001)": {"is": "bare Ru(0001)", "work_function_eV": {"r²SCAN+rVV10": 5.15}}, "TiO₂": {"is": "amorphous TiO₂ with 4.1 OH per nm²", "note": "This is one patch of 1.5 nm² of one glass, whose sites differ from each other and from other patches'. It has a hollow about 5 Å deep.", "slab's_band_edges_from_the_vacuum_eV": {"r²SCAN+rVV10": {"highest_filled": -7.82, "lowest_empty": -4.6}, "HSE06-D3(BJ)": {"highest_filled": -8.55, "lowest_empty": -4.15}}}}, "precursor_on_the_clean_surfaces": {"Ru(0001)": {"cell": "1.01 nm², 64 atoms before the gas, 3×3 k-points and 510 eV", "doubts": ["Some of these results are doubtful; see the notes after them."], "whole_molecule": {"shortest_distances_Å": {"its Ru to the face's Ru": 2.56, "its C to the face's Ru": 2.14}, "its_most_stretched_bond": "Ru–C, by 114%", "bader_charge_of_the_bound_molecule_e": -0.38, "binding_energy_eV": {"r²SCAN+rVV10": -3.15, "rev-vdW-DF2": -2.7, "optB88-vdW": -2.62, "spread": "0.53 eV (17%)"}, "vibrations": "calculated", "desorption": {"log10_prefactor_per_second_at_250_C": 18.1, "log10_rate_constant_per_second": {"r²SCAN+rVV10": [-20.3, -13.0, -8.0], "rev-vdW-DF2": [-15.0, -8.6, -4.3], "optB88-vdW": [-14.0, -7.9, -3.7], "spread": [6.3, 5.1, 4.3]}}}, "fastest_reaction_by_r²SCAN+rVV10_at_250_C": {"equation": "Ru(EtCp)₂ → C₁₄H₁₇Ru* + H*, by C–H scission", "doubts": ["Its top is the highest structure on the lowest way through all that DFT's search calculated, and may be no true saddle.", "Some of these results are doubtful; see the notes after them."], "sort": "scission of one of its C–H bonds", "lengths_at_its_top_Å": {"C–H, parting": 1.44}, "bader_charge_of_the_gas's_atoms_at_its_end_e": -0.59, "reaction_energy_eV": {"r²SCAN+rVV10": -3.94, "rev-vdW-DF2": -3.44, "optB88-vdW": -3.31, "spread": "0.63 eV (16%)"}, "vibrations": "calculated", "log10_prefactor_per_second_at_250_C": 13.0, "notes_on_the_results": {"doubts": ["An approximate top stands in for its transition state, so its rate is rough.", "On its path the molecule comes near its periodic image, so the values include that contact."]}}, "other_reactions": [{"equation": "Ru(EtCp)₂ → Ru(EtCp)* + EtCp*", "no_result": "DFT followed it, but its top, its product or its rate was unsound, so its values are left out. As calculated it wasn't clearly faster than those that are given, though it might be."}], "notes_on_the_results": {"doubts": ["The bound molecule comes within 2.3 Å of its periodic image, so its energy includes that contact.", "The bound molecule has a bond far longer than in the gas (Ru–C, by 114%), so it's only loosely called whole. Its binding, and the barriers that count from it, are those of a molecule that has already opened or partly come apart."]}}}, "inhibitor_on_the_clean_surfaces": {"Ru(0001)": {"cell": "1.01 nm², 64 atoms before the gas, 3×3 k-points and 510 eV", "whole_molecule": {"shortest_distances_Å": {"its S to the face's Ru": 2.3}, "bader_charge_of_the_bound_molecule_e": -0.01, "binding_energy_eV": {"r²SCAN+rVV10": -2.08, "rev-vdW-DF2": -1.77, "optB88-vdW": -1.71, "spread": "0.37 eV (18%)"}, "vibrations": "calculated", "desorption": {"log10_prefactor_per_second_at_250_C": 18.3, "log10_rate_constant_per_second": {"r²SCAN+rVV10": [-5.8, -1.2, 1.9], "rev-vdW-DF2": [-2.1, 1.8, 4.5], "optB88-vdW": [-1.4, 2.4, 4.9], "spread": [4.4, 3.6, 3.0]}}}, "fastest_reaction_by_r²SCAN+rVV10_at_250_C": {"equation": "BuSH → SBu* + H*, by S–H scission", "sort": "scission of its S–H bond", "lengths_at_its_top_Å": {"S–H, parting": 1.4}, "bader_charge_of_the_gas's_atoms_at_its_end_e": -0.54, "reaction_energy_eV": {"r²SCAN+rVV10": -3.55, "rev-vdW-DF2": -3.14, "optB88-vdW": -3.02, "spread": "0.53 eV (15%)"}, "vibrations": "calculated", "log10_prefactor_per_second_at_250_C": 12.3}, "other_reactions": [{"equation": "BuSH → C₄H₉S* + H*, by C–H scission", "doubts": ["Some of these results are doubtful; see the notes after them."], "r²SCAN+rVV10": {"reaction_energy_eV": -2.51}, "notes_on_the_results": {"doubts": ["Its reaction energy is that of a lower form of the product, to which no way was calculated."]}}]}, "TiO₂": {"cell": "1.46 nm², 117 atoms before the gas, 1×1 k-points and 540 eV", "whole_molecule": {"shortest_distances_Å": {"its S to the face's Ti": 2.7}, "bader_charge_of_the_bound_molecule_e": 0.12, "binding_energy_eV": {"r²SCAN+rVV10": -1.12, "rev-vdW-DF2": -0.98, "optB88-vdW": -1.23, "HSE06-D3(BJ)": -1.26, "ωB97M-V": -1.12, "spread": "0.28 eV (25%)"}, "vibrations": "calculated", "desorption": {"log10_prefactor_per_second_at_250_C": 17.6, "log10_rate_constant_per_second": {"r²SCAN+rVV10": [5.7, 8.0, 9.5], "rev-vdW-DF2": [7.3, 9.3, 10.6], "optB88-vdW": [4.4, 6.9, 8.6], "HSE06-D3(BJ)": [3.9, 6.6, 8.3], "ωB97M-V": [5.7, 8.0, 9.5], "spread": [3.4, 2.7, 2.3]}}}, "fastest_reaction_by_r²SCAN+rVV10_at_250_C": {"equation": "OH* + BuSH → SBu* + H₂O", "sort": "condensation of its S–H with the face's O–H group", "lengths_at_its_top_Å": {"S–H, parting": 1.69, "H–O, forming": 1.16, "Ti–S, forming": 2.51}, "desorption_barrier_of_the_by_product_eV": {"r²SCAN+rVV10": 0.74, "rev-vdW-DF2": 0.65, "optB88-vdW": 0.67, "HSE06-D3(BJ)": 0.68, "ωB97M-V": 0.65, "spread": "0.09 eV (12%)"}, "vibrations": "calculated", "log10_prefactor_per_second_at_250_C": 11.8}, "other_reactions": [{"equation": "BuSH → SBu* + H*, by S–H scission", "doubts": ["Some of these results are doubtful; see the notes after them."], "r²SCAN+rVV10": {"reaction_energy_eV": -0.82}, "notes_on_the_results": {"doubts": ["At 250 °C its product mostly falls back.", "Its product is only a shoulder just past the saddle, and no settled form of it was found."]}}]}}, "inhibitor_layers": {"Ru(0001)": {"form": "a layer of C₄H₉S from BuSH, held by S–Ru bonds (BuSH → C₄H₉S* + ½ H₂)", "molecules_in_the_cell": 9, "molecules_per_nm2": 5.7, "height_Å": 7.7, "bonds_to_the_face": {"S–Ru": {"for_each_molecule": 2.8, "mean_Å": 2.37}}, "share_of_the_face_hidden_from_above": 0.99, "widest_opening_from_above_Å": 0.2, "widest_opening_with_one_missing_Å": 2.3, "energy_of_adding_the_first_eV": {"r²SCAN+rVV10": -2.93, "rev-vdW-DF2": -2.64, "optB88-vdW": -2.6, "spread": "0.33 eV (11%)"}, "loss_by_heat": {"equation": "C₄H₉S* → C₄H₉* + S*", "doubts": ["Some of these results are doubtful; see the notes after them."], "reaction_energy_eV": {"r²SCAN+rVV10": 0.16, "rev-vdW-DF2": 0.11, "optB88-vdW": 0.09, "spread": "0.07 eV (44%)"}, "vibrations": "calculated and estimated", "log10_rate_of_crossing_its_top_per_molecule_per_second": {"r²SCAN+rVV10": [4.7, 6.3, 7.4], "rev-vdW-DF2": [5.4, 6.8, 7.8], "optB88-vdW": [5.0, 6.5, 7.6], "spread": [0.7, 0.5, 0.4]}, "notes_on_the_results": {"doubts": ["By r²SCAN+rVV10 at 250 °C its product mostly falls back, so its rate of crossing is an upper limit on its decomposing by this path.", "In C₄H₉S* → C₄H₉* + S* nothing was followed to the gas. Its products were reached by no joined path, and may still lie far above their lowest places. So the molecule may decompose nearly as fast as it crosses that top.", "Its reaction energy is that of a lower form of the product, to which no way was calculated.", "The layer is crowded, in that its weakest molecule gains 1.0 eV less than a lone one in r²SCAN+rVV10. Any one molecule's loss can relieve that, so a fast loss may only thin the layer.", "Some states of C₄H₉S* → C₄H₈ + SH* were found at another of the layer's molecules than its first path, so the atoms that are listed for those may be a bystander's."]}}, "loss_by_H₂": {"equation": "C₄H₉S* + H₂ → BuSH + H*", "doubts": ["Some of these results are doubtful; see the notes after them."], "note": "In r²SCAN+rVV10 its top is crossed far faster than this, and the rate is set by the escape of what leaves.", "reaction_energy_with_the_by_product_adsorbed_eV": {"r²SCAN+rVV10": 0.46, "rev-vdW-DF2": 0.58, "optB88-vdW": 0.65, "spread": "0.19 eV (41%)"}, "reaction_energy_with_the_by_product_in_the_gas_eV": {"r²SCAN+rVV10": 1.57, "rev-vdW-DF2": 1.49, "optB88-vdW": 1.74, "spread": "0.25 eV (16%)"}, "vibrations": "calculated", "log10_rate_per_molecule_per_second": {"r²SCAN+rVV10": [-9.5, -5.2], "rev-vdW-DF2": [-7.8, -4.5, -2.4], "optB88-vdW": [-10.8, -6.9, -4.3]}, "notes_on_the_results": {"doubts": ["Another proposed path, which might be lower, came to nothing in DFT.", "A stretch of its way has no located saddle, and a higher one may lie there.", "Its saddle is very loose, or another motion's.", "This is of H₂'s binding. No bound state of the whole molecule was found.", "The layer is crowded, in that its weakest molecule gains 1.0 eV less than a lone one in r²SCAN+rVV10. Any one molecule's loss can relieve that, so a fast loss may only thin the layer."]}}}, "TiO₂": {"form": "a layer of C₄H₉S from BuSH, held by S–Ti bonds, in place of some of the face's OH (BuSH + OH* → C₄H₉S* + H₂O)", "molecules_in_the_cell": 4, "molecules_per_nm2": 2.7, "bonds_to_the_face": {"S–Ti": {"for_each_molecule": 1.2, "mean_Å": 2.4}}, "share_of_the_face_hidden_from_above": 0.84, "widest_opening_from_above_Å": 2.0, "widest_opening_with_one_missing_Å": 4.2, "face's_protons_left_in_the_cell": {"O–H": 2}, "energy_of_adding_the_first_eV": {"r²SCAN+rVV10": -0.16, "rev-vdW-DF2": -0.13, "optB88-vdW": -0.3, "HSE06-D3(BJ)": -0.4, "ωB97M-V": -0.14, "spread": "0.27 eV (169%)"}, "loss_by_heat": {"equation": "C₄H₉S* + H* → BuSH", "doubts": ["Some of these results are doubtful; see the notes after them."], "reaction_energy_with_the_by_product_in_the_gas_eV": {"r²SCAN+rVV10": 0.76, "rev-vdW-DF2": 0.59, "optB88-vdW": 0.85, "HSE06-D3(BJ)": 0.9, "ωB97M-V": 0.78, "spread": "0.31 eV (41%)"}, "vibrations": "calculated", "log10_rate_per_molecule_per_second": {"r²SCAN+rVV10": [3.9, 5.6, 6.7], "rev-vdW-DF2": [4.8, 6.3, 7.3], "optB88-vdW": [3.4, 5.2, 6.4], "HSE06-D3(BJ)": [4.8, 6.1], "ωB97M-V": [1.3, 3.5, 5.0]}, "notes_on_the_results": {"doubts": ["A stretch of its way has no located saddle, and a higher one may lie there.", "The step C₄H₉S* + H* → BuSH uses up a cell's 2 remaining acidic H, so by itself it can take at most 2 of its 4 molecules, and only thins the layer.", "The layer is crowded, in that its weakest molecule gains 0.3 eV less than a lone one in r²SCAN+rVV10. Any one molecule's loss can relieve that, so a fast loss may only thin the layer."]}}, "loss_by_H₂": {"equation": "C₄H₉S* + H₂ → BuSH + H*", "doubts": ["Some of these results are doubtful; see the notes after them."], "note": "In r²SCAN+rVV10 its top is crossed far faster than this, and the rate is set by the escape of what leaves.", "reaction_energy_with_the_by_product_adsorbed_eV": {"r²SCAN+rVV10": 0.73, "rev-vdW-DF2": 0.76, "optB88-vdW": 0.74, "HSE06-D3(BJ)": 0.61}, "reaction_energy_with_the_by_product_in_the_gas_eV": {"r²SCAN+rVV10": 1.77, "rev-vdW-DF2": 1.71, "optB88-vdW": 1.97, "HSE06-D3(BJ)": 1.81, "ωB97M-V": 1.62, "spread": "0.35 eV (20%)"}, "vibrations": "calculated", "log10_rate_per_molecule_per_second": {"r²SCAN+rVV10": [-12.1, -8.1, -5.5], "rev-vdW-DF2": [-11.4, -7.6, -5.1], "optB88-vdW": [-14.5, -10.1, -7.1], "HSE06-D3(BJ)": [-12.6, -8.5, -5.8], "ωB97M-V": [-10.3, -6.7, -4.5], "spread": [4.2, 3.4, 2.6]}, "notes_on_the_results": {"doubts": ["The layer is crowded, in that its weakest molecule gains 0.3 eV less than a lone one in r²SCAN+rVV10. Any one molecule's loss can relieve that, so a fast loss may only thin the layer."]}}, "notes_on_the_results": {"doubts": ["At 200 °C, with the inhibitor at 100 Pa and what it gives off at 0.1 Pa, this layer's free energy is about 0.5 eV a cell above that of a layer of 1 molecule, by r²SCAN+rVV10 and a lone molecule's thermal terms. So it would fill only with more of the inhibitor, or less of that gas."]}}}, "precursor_on_a_full_layer": {"Ru(0001)": {"note": "These take the layer as given, though r²SCAN+rVV10 doesn't show it to stay at 150 or 250 or 350 °C.", "not_searched": ["The clean face's reaction Ru(EtCp)₂ → Ru(EtCp)* + EtCp* wasn't searched here."], "whole_molecule": {"shortest_distances_Å": {"its H to an inhibitor's H": 2.16}, "height_of_its_Ru_above_the_undisturbed_layer's_highest_heavy_atom_Å": 3.6, "bader_charge_of_the_bound_molecule_e": 0.01, "binding_energy_eV": {"r²SCAN+rVV10": -0.57, "rev-vdW-DF2": -0.49, "optB88-vdW": -0.75, "spread": "0.26 eV (46%)"}, "vibrations": "estimated", "desorption": {"log10_rate_constant_per_second": {"r²SCAN+rVV10": [12.7, "at once", "at once"], "rev-vdW-DF2": ["at once", "at once", "at once"], "optB88-vdW": [10.7, 12.1, 13.1]}}}}, "TiO₂": {"note": "These take the layer as given, though r²SCAN+rVV10 doesn't show it to stay at 150 or 250 or 350 °C.", "cell": "1.46 nm², with 165 atoms in the slab and its layer, 1×1 k-points and a cutoff of 540 eV", "not_searched": ["The clean face's reaction Ru(EtCp)₂ → Ru(EtCp)* + EtCp* wasn't searched here."], "whole_molecule": {"shortest_distances_Å": {"its H to an inhibitor's S": 2.84}, "height_of_its_Ru_above_the_undisturbed_layer's_highest_heavy_atom_Å": 0.7, "bader_charge_of_the_bound_molecule_e": 0.01, "binding_energy_eV": {"r²SCAN+rVV10": -0.84, "rev-vdW-DF2": -0.81, "optB88-vdW": -1.15, "HSE06-D3(BJ)": -0.93, "spread": "0.34 eV (40%)"}, "vibrations": "estimated", "desorption": {"log10_prefactor_per_second_at_250_C": 18.2, "log10_rate_constant_per_second": {"r²SCAN+rVV10": [9.5, 11.2, 12.3], "rev-vdW-DF2": [9.9, 11.5, 12.6], "optB88-vdW": [5.9, 8.3, 9.9], "HSE06-D3(BJ)": [8.5, 10.3, 11.6], "spread": [4.0, 3.2, 2.7]}}}, "other_reactions": [{"equation": "O–H* + Ru(EtCp)₂ → O–Ru(EtCp)* + EtCpH", "doubts": ["Some of these results are doubtful; see the notes after them."], "r²SCAN+rVV10": {"reaction_energy_with_the_by_product_in_the_gas_eV": 1.87}, "notes_on_the_results": {"doubts": ["Its saddle wasn't followed down to the reactants and the products.", "Other bonds changed too, or an inhibitor was pushed up, and the energies include that."]}}]}}, "precursor_on_a_layer_with_one_molecule_missing": {"TiO₂": {"note": "These take the layer as given, though r²SCAN+rVV10 doesn't show it to stay at 150 or 250 or 350 °C.", "cell": "1.46 nm², with 153 atoms in the slab and its layer, 1×1 k-points and a cutoff of 540 eV", "not_searched": ["The clean face's reaction Ru(EtCp)₂ → Ru(EtCp)* + EtCp* wasn't searched here."], "whole_molecule": {"shortest_distances_Å": {"its H to the face's Ti": 2.99}, "height_of_its_Ru_above_the_undisturbed_layer's_highest_heavy_atom_Å": 1.4, "bader_charge_of_the_bound_molecule_e": 0.01, "binding_energy_eV": {"r²SCAN+rVV10": -0.84, "rev-vdW-DF2": -0.74, "optB88-vdW": -1.09, "HSE06-D3(BJ)": -0.94, "spread": "0.35 eV (42%)"}, "vibrations": "estimated", "desorption": {"log10_prefactor_per_second_at_250_C": 18.2, "log10_rate_constant_per_second": {"r²SCAN+rVV10": [9.6, 11.3, 12.4], "rev-vdW-DF2": [10.8, 12.2, "at once"], "optB88-vdW": [6.6, 8.8, 10.3], "HSE06-D3(BJ)": [8.3, 10.2, 11.5], "spread": [4.2, 3.4, null]}}}, "other_reactions": [{"equation": "O–H* + Ru(EtCp)₂ → O–Ru(EtCp)* + EtCpH", "doubts": ["Some of these results are doubtful; see the notes after them."], "r²SCAN+rVV10": {"reaction_energy_with_the_by_product_in_the_gas_eV": 1.2}, "notes_on_the_results": {"doubts": ["Other bonds changed too, or an inhibitor was pushed up, and the energies include that."]}}]}}, "comparison": {"about": "These are calculated steps on ideal slabs, and no forecast of whether or where a film grows, even where the methods agree. A rule that we built on such steps called 22 of 50 published cases of selective deposition rightly (44%), where always saying “no selectivity” gets 25. What follows comes from the same states as the rates above. The precursor's uptake is how often an empty site gains it for at least a second. Where the bound molecule stays that long, every collision is assumed to count, less any that a calculated saddle before that state turns back. Otherwise it's the collisions times the chance of its likeliest reaction that leaves its central atom there. It has a range where a product can fall back or carry that atom off, or where the whole molecule, if it ignored its neighbours, would fill most sites but leaves within a second, as the further step that uses that state up takes a second or no time. Where r²SCAN+rVV10 has a by-product leave within that second, its calculated exit is the further step, and gives no range. By our own criterion the inhibitor stays where a lone molecule takes the layer's form within 100 s at 100 Pa, and then can't return to the gas within a second. A form that loses an H to a metal, or an acidic one to a bare metallic nitride's N or a metal's adsorbed O (whose hop to the metal is assumed), stays instead unless it's over 0.2 eV uphill in free energy, with that H adsorbed or gone as H₂ at 0.1 Pa, and always where we lack the H's energy. The layer is then taken to be complete, unless heat removes one of its molecules, or takes one over the top of a scission on a metal (other than a β hydrogen's), within a second, which may only thin it, and the precursor then has no rate. Nor has it where a form that wouldn't last crosses such a top, or loses one of two fragments other than H, sooner than it returns to the gas. Otherwise, where no form stays the surface is taken to be clean, though a few molecules may still break there, and where only another form does, whose layer wasn't calculated, the precursor has no rate. A layer is full by our own cut-off on what a further molecule gains, and a missing molecule's site is as it was before the inhibitor came. Further bonds, cross-links and reactions of a molecule's leftover ligands are left out, and only a few sorts of loss were searched. A form that has given off a by-product is assumed not to return, though on a hydroxylated oxide it might, by taking a neighbouring OH's proton.", "the_inhibitor's_fate": {"Ru(0001)": {"r²SCAN+rVV10": ["thins or decomposes", "thins or decomposes", "thins or decomposes"], "rev-vdW-DF2": ["thins or decomposes", "thins or decomposes", "thins or decomposes"], "optB88-vdW": ["thins or decomposes", "thins or decomposes", "thins or decomposes"]}, "TiO₂": {"r²SCAN+rVV10": ["is thinned by heat", "is thinned by heat", "is thinned by heat"], "rev-vdW-DF2": ["is thinned by heat", "is thinned by heat", "is thinned by heat"], "optB88-vdW": ["is thinned by heat", "is thinned by heat", "is thinned by heat"], "HSE06-D3(BJ)": ["is thinned by heat", "is thinned by heat", "is thinned by heat"], "ωB97M-V": ["is thinned by heat", "is thinned by heat", "is thinned by heat"]}}, "log10_of_the_precursor's_uptake_on_Ru(0001)_over_that_on_TiO₂": {"without the inhibitor": {"r²SCAN+rVV10": ["0.0 to 13.8", 11.3, 9.8], "rev-vdW-DF2": [14.1, 11.6, 10.2], "optB88-vdW": ["0.0 to 10.8", 9.4, 8.0], "spread": [14.1, 2.2, 2.2]}}, "at_250_C": {"the inhibitor": "By r²SCAN+rVV10, on Ru(0001) the inhibitor thins or decomposes, and on TiO₂ it is thinned by heat. On Ru(0001) heat breaks up a better-held molecule of the layer in very roughly 10^-6 s (C₄H₉S* → C₄H₉* + S*, +0.2 eV), though its fragments may rejoin. What that leaves can differ from the calculated gap. On TiO₂ heat removes a better-held molecule of the layer in very roughly 10^-6 s (C₄H₉S* + H* → BuSH, +0.8 eV), but that uses up the acidic H, and so only thins it. What that leaves can differ from the calculated gap.", "without the inhibitor": "By r²SCAN+rVV10, on Ru(0001) the precursor binds by 3.2 eV and stays, and is assumed to be taken up at every collision, which is an upper limit, as any barrier on its way in is left out. On Ru(0001) its bound state already has a bond far longer than in the gas, and so is partly reacted. On TiO₂ the precursor is taken up by reacting (O–H* + Ru(EtCp)₂ → O–Ru(EtCp)* + EtCpH), at about 10^-7 s⁻¹. Its calculated uptake is at least tenfold faster on Ru(0001) by all 3 methods."}}, "run_times": {"about": "Measured hours of all the calculations that this pair draws on, most of which other records share. A card is a GPU.", "programs": ["dft", "dft", "PET-MAD-S 1.6.0", "dft-python", "simple-dftd3 1.7"], "r²SCAN+rVV10": {"core_hours": 2863.06, "card_hours": 0.7}, "rev-vdW-DF2": {"core_hours": 244.14}, "optB88-vdW": {"core_hours": 292.44}, "HSE06-D3(BJ)": {"core_hours": 30.31, "card_hours": 0.35}, "ωB97M-V": {"core_hours": 21.06, "card_hours": 0.44}, "searches, and other runs": {"core_hours": 1182.34, "card_hours": 0.35}}}